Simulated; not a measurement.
{"formula": "Cs3BaPb2Br9", "space_group": "P-3m1", "property": "spin–orbit splittings at the band edges", "method": {"name": "r²SCAN with spin–orbit coupling", "program": "dft", "known_error": "In our tests on 11 semiconductors with no atom heavier than tellurium, r²SCAN's split-off energies were typically 5% under the measured ones (in Carrier and Wei, arXiv:cond-mat/0403409), while its gaps are usually too narrow, and its spin splittings have had only one test against measurement (Sakano et al., arXiv:1205.3005)."}, "notes": ["The bands, and so the gap, were made self-consistent with spin–orbit coupling, with no atom moved.", "The crystal has an inversion, which with time reversal keeps every level twofold, so no band's spins are split.", "The remaining notes are on the crystal's structure and ground state.", "Without spin–orbit coupling, the gap in r²SCAN+rVV10 of a halide of Tl or Pb is typically about 10% too narrow.", "With spin–orbit coupling a gap in r²SCAN+rVV10 is usually too narrow, so it needn't be nearer the real one than the gap without."], "values": {"r²SCAN_gap_without_the_coupling_eV": 3.33, "r²SCAN_gap_with_the_coupling_eV": 2.38, "valence_top_at": "Γ", "conduction_bottom_at": "Γ", "valence_spin_splitting_meV": 0, "valence_spin_splitting_coefficient_α_eV_Å": 0, "conduction_spin_splitting_meV": 0, "conduction_spin_splitting_coefficient_α_eV_Å": 0}, "structure": {"cell": {"a": 8.325, "c": 10.876}, "sites": [["Cs", "1a", 0, 0, 0], ["Cs", "2d", "1/3", "2/3", 0.2714], ["Ba", "1b", 0, 0, 0.5], ["Pb", "2d", "1/3", "2/3", 0.8359], ["Br", "3e", 0.5, 0, 0], ["Br", "6i", 0.1633, 0.8367, 0.689]], "relaxed_in": "r²SCAN+rVV10", "starting_structure": "a calculated one from the Alexandria database"}, "ground_state": {"method": "r²SCAN+rVV10", "program": "dft", "energy_above_hull_meV_per_atom": 72, "magnetic_order": "none"}, "notes_on_the_results": {"notes": ["Without the coupling, the conduction edge at Γ has three levels within 177 meV. With it, the second pair of levels there lies 1.34 eV higher than the first, and the third 1.46 eV higher. The closest fit to one threefold level has a split-off energy of 1.39 eV. That doesn't count as a value, since without the coupling another level lies 622 meV higher, and the coupling here may be strong enough to mingle the two.", "Without the coupling, the valence edge isn't a threefold level that lies clear of the other bands, so it gets no split-off energy."]}, "run_times": {"this_property": ["r²SCAN single point, 2 runs (15 atoms): 15 s (18 k-points) and 22 s (72 k-points) on 4 vCPUs (Intel Xeon).", "r²SCAN single point with band energies (15 atoms, 18 k-points, bands at 35 k-points): 10 s on 16 vCPUs (Intel Xeon).", "r²SCAN single point with band energies (15 atoms, 18 k-points, bands at 4 k-points): 15 s on 4 vCPUs (Intel Xeon).", "r²SCAN+SOC single point with band energies (15 atoms, 18 k-points, with a search for the band edges over many further k-points): 8 s on 16 vCPUs (AMD EPYC).", "Together these used 8.3 vCPU-minutes."]}}